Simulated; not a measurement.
{"formula": "Eu", "space_group": "Im-3m", "property": "the elastic constants, and the bulk, shear and Young's moduli", "method": {"name": "small strains, starting from the crystal as relaxed in vdW-DF-cx", "program": "VASP 6.6.1", "run_in": "vdW-DF-cx", "as_run": ["VASP strained the relaxed crystal, in vdW-DF-cx."], "in_general": "The cell is strained slightly along each independent direction, its atoms are relaxed, and the elastic constants are read from the stresses, in the ground state's own method and magnetic order. The moduli are Hill's means for a dense polycrystal at 0 K. They say how a perfect crystal gives at first, and nothing of when it yields or breaks. Our DFT code, VASP or ABINIT gives the forces and stresses, and our own scripts fit the constants to them. Outside our DFT code they also relax the atoms, and they correct VASP's stress for its cutoff."}, "notes": ["VASP strained the relaxed crystal, in vdW-DF-cx."], "caution": "Some of these results are doubtful; see the notes after them.", "values": {"bulk_modulus_in_GPa": 17, "shear_modulus_in_GPa": 9, "Young's_modulus_in_GPa": 24}, "structure": {"cell": {"a": 4.232}, "sites": [["Eu", "2a", 0, 0, 0]], "relaxed_in": "vdW-DF-cx", "starting_structure": "a measured one from the Crystallography Open Database"}, "notes_on_the_results": {"notes": ["Elastic constants in GPa (atoms relaxed under strains of about 2%, averaged over magnetic domains): C₁₁ = 20.4, C₁₂ = 14.7, C₄₄ = 19.9.", "A polycrystal, by Hill's mean: bulk modulus 16.6 GPa, shear modulus 9.4 GPa, Young's modulus 23.8 GPa, Poisson's ratio 0.26. The crystal is so anisotropic that the mean is only a rough guide, since Reuss's and Voigt's bounds put the shear modulus between 5.8 and 13.1 GPa.", "A strain moves atoms by up to 0.06 Å, so a constant may depend on the strain's size."]}, "run_times": {"this_calculation": ["The learned potential PET-OMat, finite-difference Hessian to precondition DFT's relaxation, 7 runs (4 atoms): 10 to 11 s each on 4 vCPUs (AMD EPYC), summing to 71 s.", "VASP, vdW-DF-cx relaxation in a fixed cell for the elastic constants, 7 runs (4 atoms, 2,400 k-points, spin-polarised): from 20 min (2 steps) to 1.9 h (4 steps) on 16 vCPUs, summing to 8.1 h.", "VASP, vdW-DF-cx single point for the elastic constants (4 atoms, 2,400 k-points, spin-polarised): 17 min on 16 vCPUs (AMD EPYC).", "Together these used 135 vCPU-hours."]}}